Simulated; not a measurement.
{"material": "amorphous Zr₆₅Au₁₃Ni₁₂Si₁₀", "nominal_atomic_percent": {"Au": 13.0, "Ni": 12.0, "Si": 10.0, "Zr": 65.0}, "how_its_cells_were_made": "The learned potential PET-MAD-S 1.6 cooled 6 melts of about 100 atoms (starting temperature 2300 to 2700 K) at 25 to 30 K/ps, with its pressure corrected to DFT's, to 45% of their starting temperature, and then to 300 K in a few ps. VASP, in r²SCAN at one k-point, without spin, then relaxed each glass's atoms and volume at 0 K. So fast a quench leaves more disorder than a real glass has, and the composition may really crystallise or unmix.", "cell": "Number 5 of 6. One cell's values scatter about the glass's.", "atoms_in_the_cell": {"Au": 12, "Ni": 12, "Si": 10, "Zr": 64}, "structure": {"method": "A learned potential's quench, relaxed in r²SCAN by VASP.", "cubic_cell_side_angstrom": 12.508, "positions_angstrom": {"Au": [[9.84, 4.11, 5.87], [4.08, 10.14, 8.99], [6.39, 7.96, 4.36], [12.49, 11.37, 1.76], [2.43, 1.52, 9.55], [12.3, 6.37, 9.82], [10.45, 2.6, 10.55], [0.34, 4.74, 5.5], [7.19, 5.45, 0.89], [3.21, 10.52, 12.04], [8.54, 10.81, 3.34], [5.83, 3.34, 2.96]], "Ni": [[3.2, 11.28, 4.97], [4.34, 2.02, 6.07], [10.43, 7.96, 0.37], [3.62, 2.42, 1.61], [0.31, 0.95, 10.93], [9.87, 6.39, 8.44], [1.17, 12.27, 7.15], [9.28, 2.45, 4.06], [4.0, 4.32, 6.41], [4.3, 3.01, 8.5], [4.55, 12.3, 1.32], [11.11, 12.02, 6.29]], "Si": [[11.4, 3.93, 0.32], [7.76, 5.99, 9.52], [0.64, 8.28, 4.9], [2.58, 5.61, 11.67], [8.86, 0.44, 0.91], [4.36, 7.61, 8.71], [2.17, 0.99, 5.39], [9.77, 8.62, 7.54], [8.19, 10.33, 10.76], [6.17, 0.28, 5.82]], "Zr": [[6.59, 11.4, 8.56], [5.09, 9.05, 6.5], [7.23, 8.48, 8.82], [0.7, 3.61, 10.68], [12.01, 8.66, 2.46], [6.43, 1.76, 8.29], [12.22, 7.35, 7.3], [8.72, 8.1, 3.0], [12.04, 1.84, 5.59], [2.09, 9.44, 7.05], [11.86, 1.05, 8.52], [5.65, 5.21, 8.02], [1.42, 6.21, 3.11], [6.87, 3.75, 10.84], [8.89, 0.95, 6.21], [10.15, 5.89, 1.64], [4.98, 5.67, 4.46], [8.19, 0.83, 10.77], [7.89, 10.14, 6.03], [11.51, 3.5, 3.09], [8.1, 6.66, 6.36], [8.68, 3.62, 8.42], [6.71, 11.17, 0.72], [6.0, 1.82, 0.57], [10.54, 0.29, 3.34], [10.97, 11.63, 10.82], [1.97, 2.95, 7.28], [4.34, 0.92, 3.66], [7.43, 0.89, 3.33], [3.81, 12.47, 7.38], [11.57, 1.27, 0.54], [10.84, 6.59, 4.67], [10.44, 8.54, 10.27], [10.68, 9.7, 5.19], [5.53, 10.65, 3.79], [8.15, 5.02, 3.67], [2.73, 10.72, 2.23], [1.99, 8.13, 10.16], [2.63, 3.51, 4.13], [8.88, 3.08, 1.13], [3.27, 8.48, 4.07], [2.42, 0.81, 0.0], [9.41, 11.34, 8.43], [11.65, 4.3, 8.02], [1.76, 11.46, 9.85], [9.77, 10.38, 0.72], [4.32, 5.05, 1.33], [1.26, 1.11, 2.85], [0.15, 6.49, 0.08], [5.67, 8.02, 1.59], [9.91, 5.3, 10.98], [4.98, 0.28, 10.68], [1.52, 3.75, 1.04], [5.51, 9.32, 11.21], [2.61, 6.5, 6.15], [2.82, 7.85, 0.73], [0.33, 9.7, 12.09], [5.17, 6.45, 11.11], [7.98, 7.74, 12.02], [3.88, 3.33, 11.11], [12.11, 10.2, 8.32], [6.7, 3.23, 5.71], [0.66, 11.18, 4.75], [2.61, 5.46, 8.92]]}}, "density": {"method": "The volume that VASP's r²SCAN gave after the learned potential's quench.", "known_error": "Against 31 measured amorphous metals it was 3% high on average, and its root-mean-square error in a change was 9%.", "g_per_cm3": 7.8}, "resistivity": {"method": "Calculated by the Kubo–Greenwood formula, in r²SCAN without spin, by our plane-wave PAW DFT code, at 500 eV on a shifted 3×3×3 mesh. The formula's delta function is broadened to a half-width of 0.1 eV at 1/e of its height. The conductivity is averaged over the axes. The structure is VASP's relaxed one, with no thermal motion, so the temperature enters only by the Fermi function. Spin–orbit coupling, localisation beyond the cell, and a real sample's impurities, voids and surfaces are left out.", "known_error": "It narrowly missed our bar on 93 measured amorphous metals with under 40% of Mn, Fe and Co. It was about 10% low on average, and the root-mean-square error of the logarithm was 26% (32% among films), against 53% for one constant. By a split made afterwards, the 71 that are based on transition metals give 21% against 28%, with 83% of clearly different pairs in the right order, where our bar is 85%. All ten that measure over 300 µΩ cm came out at 0.4 to 0.7 of that. Only one of the 93 held nitrogen, and none was a boride or phosphide of an early transition metal.", "at_300_k_microohm_cm": 175.0, "at_other_broadenings_microohm_cm": {"0.05 eV": 172.0, "0.2 eV": 173.0, "0.4 eV": 166.0}, "notes_on_the_results": {"cautions": ["Among the checked alloys that were calculated at 100 to 200 µΩ cm, one constant did as well as this method (22%), so a small difference from another such alloy may not be real."]}}, "density_of_states": {"method": "Our sums over the same levels, in r²SCAN without spin, by our plane-wave PAW DFT code, each broadened by exp(−x²/s²) with s = 0.15 eV, and counting both spins.", "known_error": "It wasn't checked against measurements. A measured Sommerfeld coefficient is larger than the bare one, by the electrons' coupling to vibrations and spins.", "at_the_fermi_level_per_ev_and_atom": 0.9}, "run_times": ["r²SCAN ground state and Kubo–Greenwood sums in our DFT code (98 atoms): 406 s on 16 vCPUs (AMD EPYC)."]}